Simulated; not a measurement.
{"formula": "CdInAlTeSe3", "space_group": "P1", "property": "relaxed structure and formation energy", "method": {"name": "r²SCAN+rVV10", "program": "dft"}, "notes": ["A learned potential took the relaxation's first steps, and DFT finished it. No distortion of lower symmetry was looked for, except any that an order of spins or orbitals brings, so the crystal may be unstable against one.", "The values with spin–orbit coupling rest on a further run, with no atom moved. All the others leave it out.", "The hull is built from a list of measured and predicted phases of these elements, in the same method. Most of those were relaxed by a learned potential and then loosely by DFT, which in a few left the potential's cell as it was.", "A label such as Se1 counts that element's sites, in the structure's order.", "Our list of phases has no other structure of this formula, so none was compared.", "The gap in r²SCAN+rVV10 is typically 20 to 30% too narrow, by our tests."], "values": {"formation_energy_eV_per_atom": -0.747, "energy_above_hull_meV_per_atom": 27, "cohesive_energy_eV_per_atom": 3.37, "band_gap_eV": 1.72, "gap_is_direct": true, "least_direct_gap_eV": 1.72, "density_g_per_cm3": 5.14, "volume_Å3_per_atom": 28.54, "magnetic_order": "none", "formation_energy_with_spin_orbit_eV_per_atom": -0.744, "band_gap_with_spin_orbit_eV": 1.62, "least_direct_gap_with_spin_orbit_eV": 1.62, "dimensions_of_bonding": 3, "is_polar": true, "nearest_neighbours_Å": {"Al–Se": 2.4, "In–Se": 2.61, "Al–Te": 2.62, "Cd–Se": 2.66}, "neighbours": {"Cd": "3 Se (1 at 2.66 and 2 at 2.67 Å) and 1 Te at 2.80 Å [CdSe₃Te tetrahedron, angles 105 to 113°]", "In": "3 Se (1 at 2.61 and 2 at 2.62 Å) and 1 Te at 2.77 Å [InSe₃Te tetrahedron, angles 103 to 117°]", "Al": "3 Se at 2.40 Å and 1 Te at 2.62 Å [AlSe₃Te tetrahedron, angles 103 to 114°]", "Te": "1 Al at 2.62 Å, 1 In at 2.77 Å and 1 Cd at 2.80 Å", "Se1, Se2 and Se3": "1 Al at 2.40 Å, 1 In at 2.61 to 2.62 Å and 1 Cd at 2.66 to 2.67 Å"}, "lowest_mixture_of_other_formulas": [{"formula": "CdAl2Se4", "space_group": "I-4", "share_of_atoms": 0.5, "formation_energy_eV_per_atom": -0.955, "structure_is_from": "the Materials Project"}, {"formula": "CdIn2Se4", "space_group": "I-4", "share_of_atoms": 0.25, "formation_energy_eV_per_atom": -0.714, "structure_is_from": "the Materials Project"}, {"formula": "CdIn2Te4", "space_group": "I-4", "share_of_atoms": 0.25, "formation_energy_eV_per_atom": -0.474, "structure_is_from": "the Materials Project"}], "energy_above_that_mixture_meV_per_atom": 27}, "structure": {"cell": {"a": 5.843, "b": 5.911, "c": 7.055, "alpha": 113.46, "beta": 113.93, "gamma": 90.77}, "sites": [["Cd", "1a", 0, 0, 0], ["In", "1a", 0.2298, 0.7407, 0.4887], ["Al", "1a", 0.4851, 0.5159, 0.0021], ["Te", "1a", 0.6182, 0.1656, 0.7202], ["Se", "1a", 0.1085, 0.5888, 0.7422], ["Se", "1a", 0.4045, 0.3848, 0.2546], ["Se", "1a", 0.8311, 0.879, 0.2533]], "relaxed_in": "r²SCAN+rVV10", "before_relaxation": {"source": "a calculated one from the Open Quantum Materials Database", "space_group": "P1", "cell": {"a": 5.93, "b": 5.981, "c": 7.141, "alpha": 113.35, "beta": 113.82, "gamma": 90.99}, "sites": [["Cd", "1a", 0, 0, 0], ["In", "1a", 0.2307, 0.7431, 0.4898], ["Al", "1a", 0.4858, 0.5185, 0.0041], ["Te", "1a", 0.6198, 0.1696, 0.7232], ["Se", "1a", 0.1094, 0.5885, 0.7436], ["Se", "1a", 0.4053, 0.3864, 0.2561], ["Se", "1a", 0.8315, 0.882, 0.2565]]}}, "notes_on_the_results": {"notes": ["Through its 1 Te and 3 Se, Cd shares corners with 4 In and 4 Al. Through its 1 Te and 3 Se, In shares corners with 4 Cd and 4 Al. Through its 1 Te and 3 Se, Al shares corners with 4 Cd and 4 In.", "The formation energy is relative to hcp Cd, fcc In, fcc Al, trigonal Te and trigonal Se.", "No moments survive from a start with parallel spins.", "The band gap is direct, at Γ."], "on_the_method": {"known_error": "On compounds with a large volume per atom in our tests, it missed measured formation enthalpies by 0.06 eV per atom and volumes by 1.7% on average. Its competing phases and elements may have used any of our builds. Put on one zero, their energies agreed within 0.13 meV per atom in nine of ten, but about one magnetic run in fifty ended in another state."}}, "run_times": {"relaxation_and_ground_state": ["The learned potential PET-MAD, first guess at the structure, which DFT may not use (7 atoms): 15 s on 4 vCPUs (AMD EPYC).", "r²SCAN+rVV10 single point, 2 runs (7 atoms): 16 s (36 k-points) and 43 s (4×4×4 k-mesh, spin-polarised) on 4 vCPUs (Intel Xeon).", "r²SCAN+rVV10 single point (7 atoms, 240 k-points): 21 s on 16 vCPUs (Intel Xeon).", "r²SCAN+rVV10 relaxation (7 atoms, 4×4×4 k-mesh, 6 steps): 14 s on 16 vCPUs (Intel Xeon).", "r²SCAN+rVV10 single point with band energies (7 atoms, 4×4×4 k-mesh, bands at 196 k-points): 14 s on 16 vCPUs (Intel Xeon).", "r²SCAN+rVV10 single point with band energies (7 atoms, 4×4×4 k-mesh, bands at 7 k-points): 23 s on 4 vCPUs (Intel Xeon).", "r²SCAN+rVV10+SOC single point with band energies (7 atoms, 36 k-points, bands at 11 k-points): 13 s on 16 vCPUs (Intel Xeon).", "Together these used 23 vCPU-minutes."]}}